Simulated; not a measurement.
{"property": "core-level binding energies and their shifts (XPS)", "surface": "β-Si₃N₄(0001) with 6.0 NH₂ and 6.0 NH per nm²", "species": "BCl3 (boron trichloride), adsorbed whole. Its B is bonded to 1 N of the surface. It accepts 2 hydrogen bonds.", "structure_from": "r²SCAN+rVV10 in our DFT code relaxed it, after a search with a learned potential. It's the lowest structure found in which the adsorbate stays whole, and its reactions, which may lead lower, weren't searched for. In that functional it lies at -1.67 eV from the clean slab and the free adsorbate.", "series": ["Core levels after adsorption of chlorinating gases on β-Si₃N₄(0001) with 6.0 NH₂ and 6.0 NH per nm², changing the gas", "Core levels after adsorption of compounds of B on β-Si₃N₄(0001) with 6.0 NH₂ and 6.0 NH per nm², changing the ligands", "Core levels after adsorption of the compounds MCl3 on β-Si₃N₄(0001) with 6.0 NH₂ and 6.0 NH per nm², changing the central atom M", "Core levels after adsorption of BCl3 on NHx-ended nitrides, changing the nitride", "Core levels after adsorption of BCl3 on NHx-ended silicon nitride, changing its form and face", "Core levels after adsorption of BCl3 on the metals, nitrides and oxides that meet in selective deposition, changing the surface", "Core levels after adsorption of BCl3 on β-Si₃N₄(0001), changing how the surface is ended"], "slab": "The slab was cut from the bulk crystal, with five atomic planes. Its lowest layers are held at the bulk's places, and their cut bonds are capped with H. Its top was annealed with the learned potential PET-MAD-S 1.6, and r²SCAN+rVV10 then chose among several forms. Here its cell has 45 Si, 69 N, 45 H, B and 3 Cl in all, on 1.50 nm², which makes 0.67 of the added species per nm². The crystal's own narrow channels run straight through the slab, to its held back.", "definition": "A binding energy is the energy that takes one electron out of that atom's core shell, with the other electrons relaxed and the nuclei held, as in the main line of an X-ray photoelectron spectrum (XPS). It counts from the clean face's vacuum level, with the substrate's own lines held where they are on the clean face, as spectra are aligned in practice. A measured spectrum counts from the sample's Fermi level, and so lies several eV lower, so it's the distances between the lines here, the substrate's included, that compare with one. A shift is this line less the other, so that a positive one is a higher binding energy. Its initial-state part is the change in the depth of the shell's Kohn–Sham level without a hole, and its final-state part is the rest, which is negative where the hole is better screened. Satellites, multiplets and vibrations are left out.", "method": "Plane-wave PAW DFT in VASP 6.6.1, in r²SCAN, HSE06 and PBEsol, all on that one structure, with a cutoff of 450 eV, real-space projectors, Gaussian smearing of 0.05 eV, the Γ point, and the Coulomb kernel cut off across the vacuum. The PAW files are Si_GW, N_GW, H, B and Cl_GW. Each energy is the difference of two self-consistent total energies, with and without the hole (ΔSCF). The hole is spherical and has no spin, and the rest of the core is frozen. The runs have no spin. The electron leaves the slab. Our own classical correction turns the thin slab, with a hole in every cell, into a thick solid with one hole. It treats the hole as a charge in a layered dielectric (after Komsa and Pasquarello, Phys. Rev. Lett. 110, 095505, 2013), whose permittivity is the slab's own answer to a field in r²SCAN. With a hole the bands' fillings are held, with few or no empty bands, so VASP's warnings of too few bands and of their order are expected. The energy is minimised until a step gains under 3 meV, or for at most 16 steps (twice, if those still gain over 30), in PBEsol from the ground state's orbitals, and then in each other functional from the last one's. That aims at the state which grows out of the ground state, though where the hole pulls an empty level down, electrons can drift into it. Charges are Bader's, from critic2, and count the hole's own. They're only a rough guide to a shift, since a hole makes its atom's basin swell, and the border between two atoms of one element moves easily. So a species' gain of Bader electrons overstates what the hole draws from the slab, most of all where its atom is bonded to the surface. A bond here is a distance within about 0.4 Å of the sum of two covalent radii.", "scale": "The calculation gives only differences, so each functional is made to match one measured line of each element, which no shift depends on: B 1s at 199.98 eV in BCl3 gas (as given by Beach, 1985); Cl 2p3/2 at 207.39 eV in HCl gas (as given by Beach, 1985); N 1s at 405.52 eV in NH3 gas (as given by Jana and Herbert, 2023); Si 2p3/2 at 107.1 eV in SiH4 gas (our estimate from the 107.3 eV that Ozaki et al., 2016 give for Si 2p, which we take for the doublet's centre).", "known_errors": "Our lab check was on OH, water and small molecules on oxides, half of them on TiO₂. r²SCAN missed 14 measured shifts between two lines of one element in one sample by 0.30 eV on average, or 11% of their mean size (HSE06 by 0.31 eV and PBEsol by 0.29 eV), and by 1.1 at most, and had the right sign in 14 of the 14 of 0.2 eV or more. It missed 4 distances between lines of unlike elements by 0.34 eV on average, or 0.16% (HSE06 by 0.26 eV and PBEsol by 0.53 eV), and by 0.5 at most. That met our own marks. It had no case like this one, with such a species on this sort of substrate, so these values' errors may be larger. On the molecules by which we chose the PAW files, r²SCAN's shifts differed on average from those of all-electron PySCF, whose whole core relaxes, by 0.10 eV for B (3%; 5 molecules; 0.12 eV in the final-state part alone), 0.09 eV for Cl (3%; 7 molecules; 0.03 eV in the final-state part alone), 0.04 eV for N (1%; 8 molecules; 0.02 eV in the final-state part alone) and 0.18 eV for Si (7%; 6 molecules; 0.11 eV in the final-state part alone). In tests on a few insulators and semiconductors, a line moved by 0.03 eV on average and 0.16 at most with the holes twice as far apart, at the same coverage (21 holes, in PBEsol); by 0.03 eV on average and 0.10 at most with a thicker slab (9 holes, in PBEsol); by 0.01 eV on average and 0.08 at most with a finer k-mesh (15 holes, in PBEsol); by 0.03 eV on average and 0.13 at most with a cutoff of 600 eV and exact projectors (9 holes, in r²SCAN). Between our thin slabs of one compound, the distance of the substrate's own lines from each other varies by up to about 0.4 eV (0.7 in SrTiO₃). No shift of a surface species from a free molecule was checked against measurements, and such a one also has the error of the face's vacuum level. The lines are for this coverage, and include the field of the species in the other cells. In three PBEsol tests outside metals, a quarter of the coverage moved a line by 0.14 to 0.37 eV, or 14 to 27% of the species' change to the vacuum level. A line also depends on its structure: bonds 0.02 Å shorter moved one molecule's Hf 4f by 0.22 eV.", "substrate": {"about": "Its own lines are of a hole on one atom near the clean slab's middle, which is only 4 Å under its outermost atoms, moved by their initial-state shifts to the mean of that element's atoms there.", "binding_energy_eV": {"Si 2p3/2": {"r²SCAN": 104.67, "HSE06": 104.68, "PBEsol": 104.55}, "N 1s": {"r²SCAN": 400.42, "HSE06": 400.44, "PBEsol": 400.55}}, "standard_deviation_of_those_atoms'_levels_in_r²SCAN_eV": {"Si": 0.05, "N": 0.1}, "electronic_permittivity_in_the_slab's_middle_in_r²SCAN": 4.0, "change_of_the_vacuum_level_from_the_clean_face's_in_r²SCAN_eV": 1.29}, "lines": [{"line": "B 1s", "atom": "B1", "which_is": "B in BCl3, bonded to 3 Cl, and to N of the surface", "atoms_like_it_with_itself": 1, "bond_lengths_ang": {"Cl": [1.85, 1.86, 1.86], "surface N": [1.57]}, "height_over_the_clean_face's_outermost_heavy_atom_ang": 1.5, "binding_energy_eV": {"r²SCAN": 196.57, "HSE06": 196.46, "PBEsol": 196.6}, "shifts": [{"from": "free BCl3's B bonded to 3 Cl", "eV": {"r²SCAN": -3.41, "HSE06": -3.52, "PBEsol": -3.38}, "initial-state_part_in_r²SCAN_eV": -2.1, "final-state_part_in_r²SCAN_eV": -1.31}], "in_r²SCAN": {"bader_charge_without_and_with_the_hole_e": [2.1, 0.75], "species'_gain_of_bader_electrons_with_the_hole": 0.57, "correction_for_the_hole's_images_already_included_eV": 2.33}}, {"line": "Cl 2p3/2", "atom": "Cl2", "which_is": "Cl in BCl3, bonded to B", "atoms_like_it_with_itself": 3, "bond_lengths_ang": {"B": [1.86]}, "hydrogen_bonds": ["accepted from N, 2.54 Å from the H"], "height_over_the_clean_face's_outermost_heavy_atom_ang": 2.1, "binding_energy_eV": {"r²SCAN": 203.12, "HSE06": 203.09, "PBEsol": 203.14}, "shifts": [{"from": "free BCl3's Cl bonded to B", "eV": {"r²SCAN": -3.76, "HSE06": -3.8, "PBEsol": -3.73}, "initial-state_part_in_r²SCAN_eV": -2.54, "final-state_part_in_r²SCAN_eV": -1.22}], "in_r²SCAN": {"bader_charge_without_and_with_the_hole_e": [-0.73, 0.03], "species'_gain_of_bader_electrons_with_the_hole": 0.12, "range_of_the_like_atoms'_initial-state_shifts_from_this_one_eV": [-0.14, 0.08], "correction_for_the_hole's_images_already_included_eV": 2.38}}, {"line": "N 1s", "atom": "N3", "which_is": "surface N bonded to 2 H and Si, and to B of the species", "atoms_like_it_with_itself": 1, "bond_lengths_ang": {"H": [1.03, 1.04], "Si": [1.83], "species B": [1.57]}, "hydrogen_bonds": ["donated to N, 1.85 Å from the H", "donated to N, 2.34 Å from the H"], "height_over_the_clean_face's_outermost_heavy_atom_ang": -0.1, "binding_energy_eV": {"r²SCAN": 403.49, "HSE06": 403.56, "PBEsol": 403.43}, "shifts": [{"from": "the substrate's own line", "eV": {"r²SCAN": 3.07, "HSE06": 3.12, "PBEsol": 2.88}, "initial-state_part_in_r²SCAN_eV": 2.38, "final-state_part_in_r²SCAN_eV": 0.69}], "in_r²SCAN": {"bader_charge_without_and_with_the_hole_e": [-1.76, -1.54], "correction_for_the_hole's_images_already_included_eV": 2.13}}], "agreement_of_the_functionals": {"shifts_whose_sign_they_agree_on": 3, "shifts_whose_sign_they_disagree_on": 0, "their_mean_span": "0.15 eV, or 4% of the shifts' mean size"}, "clean_face's_top_atoms'_binding_energies_in_r²SCAN_eV": ["N bonded to 2 H and Si, 0.0 Å deep: 402.16", "N bonded to H and 2 Si, 1.5 Å deep: 400.95", "N bonded to 3 Si, 1.2 Å deep: 400.59", "N bonded to 3 Si, 2.9 Å deep: 400.64"], "structure": {"about": "In Å, with z along the outward normal. The atoms with lines are numbered, and the rest of the species and the slab's nearest atoms follow.", "cell_ang": [[13.158, 0.0, 0.0], [-6.579, 11.395, 0.0], [0.0, 0.0, 21.0]], "atoms": ["B1 0.00 0.00 0.00", "Cl2 0.17 -1.75 0.60", "N3 -0.25 -0.04 -1.55", "Cl 1.51 0.98 0.42", "Cl -1.51 0.77 0.77", "H -0.83 -0.87 -1.71", "H -0.91 0.73 -1.81", "Si 0.92 -0.07 -2.95", "H 1.55 2.89 -1.23", "H 1.75 -3.30 -0.64", "H 3.49 -0.38 -0.66", "N -2.30 1.05 -2.98", "H -2.82 0.43 -2.35", "N -0.06 0.01 -4.37", "N 1.94 -1.41 -2.74", "N 1.87 1.33 -2.96", "H 2.61 1.32 -2.25", "H -0.95 -2.88 -2.13", "H -2.88 3.14 -0.64", "N -0.41 -2.79 -2.98", "Si -1.78 0.18 -4.38", "N 1.84 -3.84 -1.49", "H -4.60 0.54 -0.67", "N 1.86 3.81 -1.48", "N 4.07 -0.29 -1.48", "H -1.56 -4.37 -1.06"]}, "run_times": ["the ground state of a slab in VASP, in PBEsol and then r²SCAN and then HSE06, with its answer to a field (163 atoms): 1,253 s on 16 vCPUs (AMD EPYC).", "a core hole of a slab in VASP, in PBEsol and then r²SCAN and then HSE06, 3 runs (163 atoms): 826 to 1,202 s each on 16 vCPUs (AMD EPYC)."]}